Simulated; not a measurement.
{"formula": "V5Mo4", "space_group": "I4/mmm", "property": "electric field gradients and quadrupole couplings", "method": {"name": "r²SCAN", "program": "dft", "known_error": "In our tests on 74 crystals, 83 quadrupole couplings of various elements lay typically 10% from the measured ones, and within 25% four times in five, though small ones can be far off."}, "notes": ["The gradients are for atoms at rest. Vzz is the tensor's principal value of largest size. A coupling is the size of eQVzz/h, for the isotope's tabulated quadrupole moment Q (Stone, IAEA, INDC(NDS)-0833, 2021). A site's number counts its element's sites in the structure's order."], "caution": "Some of these results are doubtful; see the notes after them.", "values": {"sites": {"V1": {"Vzz_1e21_V_per_m2": 0.33, "asymmetry": 0.0, "Vzz_axis": "along c", "isotope": "51V", "quadrupole_coupling_size_MHz": 0.419, "highest_NQR_line_MHz": 0.09}, "V2": {"Vzz_1e21_V_per_m2": -0.15, "asymmetry": 0.95, "Vzz_axis": "along c", "isotope": "51V", "quadrupole_coupling_size_MHz": 0.191, "highest_NQR_line_MHz": 0.037}, "Mo": {"Vzz_1e21_V_per_m2": 0.56, "asymmetry": 0.36, "isotope": "95Mo", "quadrupole_coupling_size_MHz": 0.298, "highest_NQR_line_MHz": 0.087}}}, "structure": {"cell": {"a": 9.15, "c": 3.052}, "sites": [["V", "2a", 0, 0, 0], ["V", "8i", 0.335, 0, 0], ["Mo", "8h", 0.3333, 0.3333, 0]], "relaxed_in": "r²SCAN", "starting_structure": "a calculated one from the Alexandria database"}, "ground_state": {"method": "r²SCAN", "program": "dft", "energy_above_hull_meV_per_atom": 15, "magnetic_order": "none"}, "notes_on_the_results": {"notes": ["At V2, a coarser mesh of k-points changes the gradient by 9%.", "By Löwdin's projections, V1's d orbitals hold 3.92 electrons, and dxy + dx²−y² − (dxz + dyz)/2 − dz² is +0.02, with z along the axis of Vzz; V2's d orbitals hold 3.95 electrons, and dxy + dx²−y² − (dxz + dyz)/2 − dz² is +0.01, with z along the axis of Vzz. These counts move charge from anions to cations, so they compare only between sites with like neighbours, and to about 0.03 electron. A positive imbalance makes Vzz more positive, but uneven p orbitals, which aren't counted, often outweigh it.", "At Mo, a coarser mesh of k-points may change the gradient by up to a quarter, or by 0.04 × 10²¹ V/m² where it is small.", "Where the asymmetry is near 1, Vzz's sign and axis say little."]}, "run_times": {"this_property": ["r²SCAN single point with electric field gradients (9 atoms, 3,993 k-points): 15 s on 16 vCPUs (AMD EPYC).", "r²SCAN single point with electric field gradients (9 atoms, 1,536 k-points): 26 s on 4 vCPUs (AMD EPYC).", "r²SCAN single point (9 atoms, 768 k-points): 61 s on 4 vCPUs (Intel Xeon).", "Together these used 9.8 vCPU-minutes."]}}